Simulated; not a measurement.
{"material": "amorphous Al₀.₇Ta₀.₃O₁.₈ on Si₃Ge", "family": "amorphous insulators on silicon, germanium and other cubic channels", "design": {"channel": "Si3Ge", "host": "Al", "guest": "Ta", "share": 0.3, "nitrogen": 0}, "what": "one cell of amorphous Al₀.₇Ta₀.₃O₁.₈", "formula": "Al28Ta12O72", "method": "Quenched from the melt with the learned potential PET-MAD, which also gave the vibrations, and relaxed with its cell in r²SCAN (our DFT code). The gap with vibrations is from one snapshot, so its difference from the gap at rest is noisy. A gap is at Γ. It passes over one filled level for every 20 anions, and up to as many empty ones that are spread over fewer than ten atoms. The number of empty levels that are passed over is 2 in r²SCAN, 2 in HSE06, and in dielectric-dependent PBE0 2 at rest and 0 in the snapshot. So those four gaps may not all end on the same level. With no empty level passed over in each, and the same filled ones, the gaps would be 4.27, 5.47, 6.88 and 6.61 eV. Our DFT code is version 0.2.0, and VASP is version 6.6.1, in our patched build r10. PET-MAD gives forces in two ways, as the gradient of its energy and by a quicker direct prediction, which needn't agree with it. This cell was quenched with the gradient, and the glasses in the method's own check against measurements with the direct forces. The optical permittivity is from r²SCAN in VASP.", "check_against_measurements": {"summary": "This method failed its check, against internal photoemission from one group on 12 channels and photoemission from seven groups on silicon. Between channels, a change in the insulator's conduction edge over the channel's valence edge was 0.68 eV off (root mean square), where 0.5 was allowed and predicting no change gives 0.70. A change of insulator was 0.69 eV off for electrons, against 0.64, and 0.87 for holes, against 0.92. Without silica, both were about twice as far off as predicting no change. Against internal photoemission, the conduction edges of insulators other than silica lay 0.5 eV too low on silicon, on average, and 0.5 eV too high on germanium. Barriers for holes were 0.7 eV too high on average, and Al₂O₃'s and HfO₂'s on silicon 0.9 to 2.3 eV too high. Nine of the alloy channels weren't compared, SiGe among them. The channel's gap, which the barrier for electrons subtracts, is unchecked, as are the density, the permittivity and the bonds.", "properties": {}}, "caveats": ["By our own rule, a cell is partly crystallised if its cations' strongest Bragg peak is over half a perfect crystal's. Glassy ones have 0.15 to 0.4 of it, and some lie between.", "The hybrid's gaps of these glasses can miss those of real films by about 2 eV either way. Silica's is 9.9 eV against a measured 8.9 (Afanas'ev and Stesmans, 2000)."], "quench_ps": 13.8, "partly_crystallised": false, "density_g_cm3": 4.902, "optical_permittivity_zz": 3.187, "gap_ev": {"r2scan": 4.478, "hse06": 5.632, "dielectric_dependent_pbe0": 7.032, "dielectric_dependent_pbe0_with_vibrations": 6.614}, "cations": {"Al": {"anions_around": 4.464, "median_bond_angstrom": 1.802}, "Ta": {"anions_around": 5.833, "median_bond_angstrom": 1.947}}, "largest_force_left_ev_angstrom": 0.046, "structure_from_learned_potential": {"lattice_angstrom": [[11.181, 0.0, 0.0], [0.0, 11.181, 0.0], [0.0, 0.0, 11.181]], "sites_fractional": [["Al", 0.4433, 0.9538, 0.7055], ["O", 0.8939, 0.0895, 0.1012], ["Ta", 0.649, 0.5525, 0.0254], ["O", 0.061, 0.9968, 0.3596], ["Ta", 0.6603, 0.4745, 0.4558], ["Al", 0.4316, 0.5123, 0.1875], ["Al", 0.4096, 0.499, 0.9319], ["O", 0.4871, 0.6021, 0.6808], ["O", 0.6699, 0.2783, 0.7067], ["O", 0.0434, 0.8993, 0.1379], ["O", 0.8457, 0.869, 0.0256], ["Al", 0.6801, 0.981, 0.7741], ["Ta", 0.1426, 0.9799, 0.6536], ["O", 0.7208, 0.6782, 0.7715], ["O", 0.8855, 0.2492, 0.6648], ["O", 0.1098, 0.3631, 0.5634], ["O", 0.4381, 0.9984, 0.5541], ["Ta", 0.7979, 0.3518, 0.8029], ["O", 0.403, 0.2567, 0.6579], ["Al", 0.7994, 0.2423, 0.3029], ["O", 0.3057, 0.2018, 0.8875], ["O", 0.1907, 0.7231, 0.1888], ["Al", 0.197, 0.6512, 0.0463], ["Al", 0.8343, 0.6075, 0.6905], ["O", 0.1374, 0.0214, 0.9417], ["O", 0.9069, 0.7073, 0.5781], ["O", 0.521, 0.0739, 0.7709], ["O", 0.9954, 0.7846, 0.3219], ["O", 0.1858, 0.0634, 0.1838], ["O", 0.1059, 0.6, 0.4409], ["Al", 0.1733, 0.2546, 0.4626], ["Ta", 0.4601, 0.2185, 0.8398], ["O", 0.2317, 0.9548, 0.5242], ["O", 0.8105, 0.8859, 0.7742], ["O", 0.0743, 0.2126, 0.0312], ["Al", 0.2521, 0.9191, 0.915], ["Al", 0.9629, 0.6769, 0.4297], ["O", 0.6769, 0.2252, 0.2059], ["Ta", 0.6029, 0.7531, 0.2816], ["O", 0.9336, 0.6564, 0.1259], ["O", 0.9058, 0.3158, 0.2093], ["O", 0.5184, 0.8351, 0.4005], ["Al", 0.2836, 0.1719, 0.2598], ["Al", 0.0617, 0.0503, 0.0799], ["O", 0.7561, 0.3376, 0.4215], ["O", 0.8957, 0.4758, 0.754], ["Al", 0.2111, 0.4003, 0.2249], ["Al", 0.4357, 0.1609, 0.5317], ["Al", 0.5672, 0.693, 0.7796], ["Ta", 0.4203, 0.4512, 0.6642], ["O", 0.3163, 0.1895, 0.4295], ["Al", 0.1439, 0.4723, 0.8268], ["O", 0.557, 0.6143, 0.1716], ["O", 0.7662, 0.4802, 0.1276], ["Ta", 0.9193, 0.5107, 0.1998], ["Al", 0.1479, 0.5182, 0.5691], ["Al", 0.372, 0.898, 0.4349], ["O", 0.0865, 0.4798, 0.176], ["Al", 0.767, 0.0072, 0.0375], ["O", 0.1136, 0.5797, 0.7088], ["O", 0.0955, 0.3256, 0.8103], ["O", 0.4432, 0.1338, 0.2203], ["O", 0.8408, 0.1334, 0.4192], ["O", 0.7174, 0.0558, 0.9024], ["O", 0.7238, 0.6911, 0.996], ["O", 0.8837, 0.5584, 0.3549], ["O", 0.5269, 0.2131, 0.9952], ["O", 0.5239, 0.4033, 0.2766], ["O", 0.514, 0.6199, 0.9134], ["O", 0.1548, 0.2814, 0.3119], ["O", 0.4853, 0.388, 0.8254], ["O", 0.3002, 0.4836, 0.8151], ["O", 0.9348, 0.7088, 0.8123], ["O", 0.6242, 0.9935, 0.117], ["Al", 0.2167, 0.648, 0.3296], ["O", 0.6312, 0.6216, 0.3852], ["O", 0.3234, 0.5548, 0.0594], ["Ta", 0.7288, 0.1909, 0.5686], ["Ta", 0.1565, 0.8974, 0.2721], ["O", 0.478, 0.8126, 0.1749], ["O", 0.2595, 0.783, 0.3936], ["O", 0.6963, 0.4518, 0.8935], ["O", 0.9725, 0.9557, 0.5884], ["O", 0.7569, 0.8069, 0.249], ["O", 0.1133, 0.1255, 0.7427], ["O", 0.8616, 0.2858, 0.9379], ["O", 0.3335, 0.9596, 0.2904], ["O", 0.3021, 0.5207, 0.29], ["O", 0.09, 0.8319, 0.7242], ["O", 0.1043, 0.5756, 0.938], ["Al", 0.9066, 0.807, 0.1709], ["Al", 0.0438, 0.256, 0.6687], ["O", 0.7194, 0.0426, 0.631], ["O", 0.5838, 0.1863, 0.4889], ["O", 0.2995, 0.4936, 0.5615], ["O", 0.553, 0.8522, 0.7562], ["Al", 0.0937, 0.6985, 0.8241], ["O", 0.5031, 0.431, 0.0557], ["Al", 0.8119, 0.7743, 0.8933], ["Al", 0.9686, 0.0558, 0.4655], ["Ta", 0.4626, 0.9728, 0.1411], ["Al", 0.9276, 0.8312, 0.6832], ["O", 0.745, 0.5251, 0.5833], ["O", 0.2018, 0.7698, 0.9309], ["O", 0.077, 0.1502, 0.5336], ["O", 0.3269, 0.3076, 0.1695], ["Al", 0.1476, 0.1844, 0.8913], ["O", 0.3787, 0.9584, 0.9997], ["O", 0.293, 0.9447, 0.7596], ["Ta", 0.5254, 0.2766, 0.16], ["Al", 0.926, 0.2414, 0.0706], ["O", 0.5271, 0.4183, 0.5327]]}, "structure_after_r2scan": {"lattice_angstrom": [[11.039, -0.111, 0.094], [-0.111, 11.442, -0.097], [0.094, -0.097, 10.942]], "sites_fractional": [["Al", 0.4479, 0.9546, 0.7028], ["O", 0.8998, 0.09, 0.1062], ["Ta", 0.6433, 0.5561, 0.026], ["O", 0.0506, 0.9908, 0.3601], ["Ta", 0.6793, 0.4793, 0.4606], ["Al", 0.4271, 0.5051, 0.1887], ["Al", 0.406, 0.4966, 0.9273], ["O", 0.4852, 0.6046, 0.6742], ["O", 0.6641, 0.2712, 0.7196], ["O", 0.0458, 0.8965, 0.1359], ["O", 0.8444, 0.8709, 0.0301], ["Al", 0.6852, 0.9843, 0.775], ["Ta", 0.1425, 0.9791, 0.659], ["O", 0.7188, 0.6779, 0.7771], ["O", 0.8835, 0.2555, 0.6672], ["O", 0.1096, 0.3638, 0.5629], ["O", 0.4367, 0.0, 0.5495], ["Ta", 0.8016, 0.3537, 0.8089], ["O", 0.4031, 0.2562, 0.6506], ["Al", 0.7984, 0.2408, 0.3048], ["O", 0.3169, 0.2019, 0.8838], ["O", 0.1919, 0.723, 0.1869], ["Al", 0.1993, 0.651, 0.0425], ["Al", 0.8421, 0.6072, 0.7059], ["O", 0.1411, 0.0199, 0.9379], ["O", 0.9057, 0.7061, 0.5817], ["O", 0.5273, 0.0721, 0.7693], ["O", 0.9958, 0.7794, 0.3235], ["O", 0.1876, 0.0609, 0.1882], ["O", 0.1016, 0.596, 0.4374], ["Al", 0.1682, 0.2563, 0.4572], ["Ta", 0.4728, 0.2243, 0.8267], ["O", 0.2266, 0.9625, 0.5202], ["O", 0.8078, 0.883, 0.7763], ["O", 0.0821, 0.2089, 0.0333], ["Al", 0.254, 0.9165, 0.9153], ["Al", 0.9603, 0.6733, 0.4314], ["O", 0.6751, 0.2264, 0.207], ["Ta", 0.6023, 0.7483, 0.288], ["O", 0.9278, 0.6551, 0.1296], ["O", 0.9038, 0.3177, 0.2107], ["O", 0.5105, 0.822, 0.4104], ["Al", 0.2791, 0.1814, 0.2499], ["Al", 0.065, 0.0482, 0.0811], ["O", 0.7596, 0.3346, 0.4277], ["O", 0.906, 0.4774, 0.7675], ["Al", 0.2045, 0.4025, 0.2172], ["Al", 0.4298, 0.1583, 0.5241], ["Al", 0.5639, 0.6954, 0.7771], ["Ta", 0.4216, 0.4544, 0.6568], ["O", 0.3109, 0.1897, 0.4217], ["Al", 0.1361, 0.4734, 0.8231], ["O", 0.5494, 0.6119, 0.1799], ["O", 0.7581, 0.48, 0.1296], ["Ta", 0.9126, 0.5103, 0.1979], ["Al", 0.149, 0.5155, 0.5629], ["Al", 0.3685, 0.8938, 0.4366], ["O", 0.0801, 0.4779, 0.1682], ["Al", 0.7706, 0.0086, 0.0421], ["O", 0.1143, 0.5816, 0.7038], ["O", 0.098, 0.3245, 0.8125], ["O", 0.4365, 0.1375, 0.209], ["O", 0.8372, 0.133, 0.4186], ["O", 0.7279, 0.0583, 0.9044], ["O", 0.7186, 0.6956, 0.0067], ["O", 0.8739, 0.5541, 0.3607], ["O", 0.5429, 0.2266, 0.9829], ["O", 0.519, 0.4003, 0.2738], ["O", 0.5107, 0.6195, 0.9124], ["O", 0.15, 0.2842, 0.305], ["O", 0.4849, 0.3945, 0.8171], ["O", 0.2958, 0.4825, 0.8087], ["O", 0.9332, 0.7095, 0.8176], ["O", 0.628, 0.0027, 0.1245], ["Al", 0.2144, 0.6494, 0.3274], ["O", 0.6378, 0.6211, 0.3944], ["O", 0.3179, 0.55, 0.0573], ["Ta", 0.7259, 0.192, 0.5708], ["Ta", 0.1537, 0.8956, 0.2751], ["O", 0.4941, 0.8146, 0.171], ["O", 0.2508, 0.783, 0.3989], ["O", 0.6978, 0.4567, 0.8935], ["O", 0.9715, 0.9571, 0.5939], ["O", 0.7572, 0.8081, 0.2584], ["O", 0.1166, 0.1283, 0.7397], ["O", 0.8633, 0.2906, 0.9454], ["O", 0.339, 0.9495, 0.288], ["O", 0.2949, 0.5207, 0.2891], ["O", 0.0893, 0.8307, 0.7241], ["O", 0.1012, 0.579, 0.9357], ["Al", 0.905, 0.8048, 0.1736], ["Al", 0.0445, 0.2555, 0.6689], ["O", 0.7267, 0.045, 0.6294], ["O", 0.5825, 0.1818, 0.4872], ["O", 0.3021, 0.4918, 0.5496], ["O", 0.5519, 0.8518, 0.7541], ["Al", 0.0947, 0.6983, 0.8219], ["O", 0.5003, 0.4339, 0.0517], ["Al", 0.8063, 0.7757, 0.8981], ["Al", 0.9619, 0.0552, 0.4694], ["Ta", 0.4644, 0.9708, 0.1442], ["Al", 0.9266, 0.8307, 0.6833], ["O", 0.7574, 0.5173, 0.599], ["O", 0.206, 0.7686, 0.9278], ["O", 0.0684, 0.1564, 0.529], ["O", 0.3238, 0.3129, 0.1607], ["Al", 0.1572, 0.1861, 0.8896], ["O", 0.3823, 0.9538, 0.9997], ["O", 0.2951, 0.9428, 0.7572], ["Ta", 0.5266, 0.2778, 0.1545], ["Al", 0.9323, 0.2395, 0.0734], ["O", 0.5412, 0.4176, 0.5328]]}, "run_times": ["r²SCAN and HSE06 on the channel's crystal in our DFT code (8 atoms): 120 s on 16 vCPUs (Intel Xeon).", "melt and quench of the insulator on the channel with PET-MAD, 10 runs (233 atoms): 605 to 1,490 s each on 16 vCPUs (AMD EPYC, Intel Xeon).", "r²SCAN relaxation of the stack in our DFT code, 10 runs (233 atoms): 104 to 267 s each on 16 vCPUs (AMD EPYC, Intel Xeon).", "melt, quench and vibrations of the glass with PET-MAD, on its energy's gradient, 6 runs (112 atoms): 3,404 to 3,529 s each on 4 vCPUs (AMD EPYC).", "r²SCAN relaxation of the glass in our DFT code, 6 runs (112 atoms): 133 to 341 s each on 16 vCPUs (AMD EPYC, Intel Xeon).", "levels of the glass in our DFT code, once with HSE06 and twice with dielectric-dependent PBE0, 6 runs (112 atoms): 190 to 817 s each on 16 vCPUs (AMD EPYC, Intel Xeon)."]}